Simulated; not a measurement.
{"series": "Splitting the dimer of BCl2Z, in the gas", "what_changes": "the ligand Z", "about": "These values are gathered from the members' own records, and the series may have further members that aren't given here. A pair of members is compared in the methods that have both. The methods disagree on it if two put it in opposite orders, each by more than any stated margin, and it's otherwise too close to tell if one is within that margin. Signs are counted likewise. A percentage is null where the mean size is within the margin. Agreement between methods doesn't show that they're right.", "quantities": [{"quantity": "the reaction's enthalpy at 298 K, in kJ/mol", "methods_and_checks": ["Single points, in Gaussian bases, on PBE0-D3(BJ) structures, with shared vibrational and spin–orbit terms. CCSD(T) is in a triple-zeta basis, with MP2's correction to quadruple zeta. A member may never have been made. The check that follows covers only the members that are marked as within it. On 20 measured enthalpies of splitting dimers (halides of Li, Na, K, Al, Ga, In, Sn and Fe, and Al2Me6), ωB97M-V is off by a mean of 5 kJ/mol (3.1%), and passes the marks that were set beforehand."], "members": [{"member": "BHCl2 (Z = H)", "note": "The dimer is bridged by 2 H.", "ωB97M-V": 6.5, "PBE0-D3(BJ)": 29.5, "r²SCAN-D4": 22.6, "ωB97M(2)": 7.5, "CCSD(T)": 4.7}, {"member": "BMeCl2 (Z = Me)", "note": "The lowest dimer found is a loose pair, with no bonded bridge.", "ωB97M-V": 12.4, "PBE0-D3(BJ)": 11.1, "r²SCAN-D4": 10.7, "ωB97M(2)": 10.5, "CCSD(T)": 11.0}, {"member": "BEtCl2 (Z = Et)", "note": "The lowest dimer found is a loose pair, with no bonded bridge.", "ωB97M-V": 16.9, "PBE0-D3(BJ)": 15.1, "r²SCAN-D4": 14.0, "ωB97M(2)": 14.6, "CCSD(T)": 15.1}, {"member": "B(vinyl)Cl2 (Z = vinyl, vinyl)", "note": "The lowest dimer found is a loose pair, with no bonded bridge.", "ωB97M-V": 16.5, "PBE0-D3(BJ)": 15.6, "r²SCAN-D4": 14.8, "ωB97M(2)": 14.3, "CCSD(T)": 14.6}, {"member": "BFCl2 (Z = F)", "note": "The lowest dimer found is a loose pair, with no bonded bridge.", "ωB97M-V": 7.3, "PBE0-D3(BJ)": 6.2, "r²SCAN-D4": 6.5, "ωB97M(2)": 5.6, "CCSD(T)": 5.7}, {"member": "BCl3 (Z = Cl)", "note": "The lowest dimer found is a loose pair, with no bonded bridge.", "ωB97M-V": 8.8, "PBE0-D3(BJ)": 8.1, "r²SCAN-D4": 7.3, "ωB97M(2)": 7.3, "CCSD(T)": 7.2}, {"member": "BCl2Br (Z = Br)", "note": "The lowest dimer found is a loose pair, with no bonded bridge.", "ωB97M-V": 10.0, "PBE0-D3(BJ)": 9.6, "r²SCAN-D4": 7.7, "ωB97M(2)": 8.5, "CCSD(T)": 9.3}, {"member": "BCl2I (Z = I)", "note": "The lowest dimer found is a loose pair, with no bonded bridge.", "ωB97M-V": 12.3, "PBE0-D3(BJ)": 12.1, "r²SCAN-D4": 8.2, "ωB97M(2)": 10.4, "CCSD(T)": 11.0}, {"member": "BCl2(NH2) (Z = NH2, amido)", "note": "The dimer is bridged by 2 NH2.", "ωB97M-V": 66.5, "PBE0-D3(BJ)": 74.9, "r²SCAN-D4": 59.0, "ωB97M(2)": 68.4, "CCSD(T)": 69.6}, {"member": "BCl2(NMe2) (Z = NMe2, dimethylamido)", "note": "The dimer is bridged by 2 NMe2.", "ωB97M-V": 67.5, "PBE0-D3(BJ)": 59.4, "r²SCAN-D4": 47.6, "ωB97M(2)": 71.2, "CCSD(T)": 73.0}, {"member": "BCl2(NEtMe) (Z = NEtMe, ethylmethylamido)", "note": "The dimer is bridged by 2 NEtMe.", "ωB97M-V": 64.1, "PBE0-D3(BJ)": 55.5, "r²SCAN-D4": 43.2, "ωB97M(2)": 66.3, "CCSD(T)": 67.6}, {"member": "BCl2(NEt2) (Z = NEt2, diethylamido)", "note": "The dimer is bridged by 2 NEt2.", "ωB97M-V": 46.2, "PBE0-D3(BJ)": 37.6, "r²SCAN-D4": 23.4, "ωB97M(2)": 46.8, "CCSD(T)": 48.4}, {"member": "BCl2(OH) (Z = OH, hydroxo)", "note": "The lowest dimer found is a loose pair, with no bonded bridge.", "ωB97M-V": 21.5, "PBE0-D3(BJ)": 22.8, "r²SCAN-D4": 22.7, "ωB97M(2)": 21.7, "CCSD(T)": 22.4}, {"member": "BCl2(OMe) (Z = OMe, methoxo)", "note": "The dimer is bridged by 2 OMe.", "ωB97M-V": 39.4, "PBE0-D3(BJ)": 36.1, "r²SCAN-D4": 28.3, "ωB97M(2)": 38.6, "CCSD(T)": 40.2}, {"member": "BCl2(OEt) (Z = OEt, ethoxo)", "note": "The dimer is bridged by 2 OEt.", "ωB97M-V": 46.8, "PBE0-D3(BJ)": 42.0, "r²SCAN-D4": 34.7, "ωB97M(2)": 44.8, "CCSD(T)": 46.1}, {"member": "BCl2(OiPr) (Z = OiPr, isopropoxo)", "note": "The dimer is bridged by 2 OiPr.", "ωB97M-V": 46.6, "PBE0-D3(BJ)": 39.6, "r²SCAN-D4": 31.8, "ωB97M(2)": 42.4, "CCSD(T)": 44.1}, {"member": "BCl2(OtBu) (Z = OtBu, tert-butoxo)", "note": "The dimer is bridged by 2 OtBu.", "ωB97M-V": 53.5, "PBE0-D3(BJ)": 45.5, "r²SCAN-D4": 36.4, "ωB97M(2)": 48.2, "CCSD(T)": 49.4}, {"member": "BCl2(SH) (Z = SH, sulfanyl)", "note": "The dimer is bridged by 2 SH.", "ωB97M-V": -1.0, "PBE0-D3(BJ)": 14.8, "r²SCAN-D4": -3.2, "ωB97M(2)": -2.9, "CCSD(T)": -2.6}, {"member": "BCl2(SMe) (Z = SMe, methanethiolato)", "note": "The dimer is bridged by 2 SMe.", "ωB97M-V": 36.1, "PBE0-D3(BJ)": 50.6, "r²SCAN-D4": 31.5, "ωB97M(2)": 36.0, "CCSD(T)": 35.6}], "agreement": {"margin": 4.0, "all methods": {"on_each_member's_sign": {"agree": 18, "disagree": 0, "too_close_to_tell": 1}, "on_each_pair's_order": {"agree": 125, "disagree": 16, "too_close_to_tell": 30}}, "PBE0-D3(BJ) against ωB97M-V": {"on_each_member's_sign": {"agree": 18, "disagree": 0, "too_close_to_tell": 1}, "on_each_pair's_order": {"agree": 130, "disagree": 12, "too_close_to_tell": 29}, "mean_difference": 0.432, "mean_absolute_difference_as_percent_of_the_mean_size": 20.3, "mean_absolute_difference_in_changes_between_members_as_percent_of_their_mean_size": 35.9}, "r²SCAN-D4 against ωB97M-V": {"on_each_member's_sign": {"agree": 18, "disagree": 0, "too_close_to_tell": 1}, "on_each_pair's_order": {"agree": 137, "disagree": 6, "too_close_to_tell": 28}, "mean_difference": -6.88, "mean_absolute_difference_as_percent_of_the_mean_size": 28.5, "mean_absolute_difference_in_changes_between_members_as_percent_of_their_mean_size": 40.0}, "ωB97M(2) against ωB97M-V": {"on_each_member's_sign": {"agree": 18, "disagree": 0, "too_close_to_tell": 1}, "on_each_pair's_order": {"agree": 145, "disagree": 0, "too_close_to_tell": 26}, "mean_difference": -0.932, "mean_absolute_difference_as_percent_of_the_mean_size": 6.4, "mean_absolute_difference_in_changes_between_members_as_percent_of_their_mean_size": 9.3}, "CCSD(T) against ωB97M-V": {"on_each_member's_sign": {"agree": 18, "disagree": 0, "too_close_to_tell": 1}, "on_each_pair's_order": {"agree": 147, "disagree": 0, "too_close_to_tell": 24}, "mean_difference": -0.289, "mean_absolute_difference_as_percent_of_the_mean_size": 6.5, "mean_absolute_difference_in_changes_between_members_as_percent_of_their_mean_size": 9.9}}}]}